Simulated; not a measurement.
{"film": "amorphous InGaZnO₄ (cooled at 3 K/ps)", "defect": "one H in an oxygen vacancy", "series": "Single H atoms in oxygen vacancies in amorphous InGaZnO₄ (cooled at 3 K/ps), from site to site", "method": "Plane-wave PAW DFT in our DFT code, at the one k-point (¼, ¼, ¼) and at the film's own fixed lattice. r²SCAN found the structures, with the middle of a smooth cutoff at 330 eV in the searches and then at 540 eV. HSE06, DD-PBE0 and HISS are single points at those structures, at 510 eV. DD-PBE0 has 1/ε∞ = 0.275 of exact exchange, by the film's calculated ε∞, and HISS is a double range-separated hybrid. An even number of electrons was relaxed without spin, and then tested for a lower magnetic state in r²SCAN, but in the hybrids only at saddles with a narrow gap. \"HSE06, relaxed\" is no single point, but has each structure converged again in HSE06. At each charge DFT relaxed starting structures about the site, and for a full shell that stayed there a learned potential proposed more. The lowest form at the site was taken, which needn't be the lowest in the cell. Where hops were searched, it then settled, step by step, into any lower minimum that it reaches with its electrons kept, either over less than 0.2 eV or, if that minimum is no hop away, by a way no higher than its lowest hop. Values are for the settled form unless they say otherwise. Only forms with the H on metal were searched, and a hydroxyl beside trapped electrons may lie lower. Further electrons count as the defect's if a metal within 4.2 Å of the H has a good share of them, so their trap may be a new bond beside it. Some starts at −1 moved metals or an O by 1 to 3 Å to make room for one, and how fast such a form arises is unknown. The learned potential followed up only the first round of those starts, and only where that gave a new or lower form. A formation energy has the Fermi level at the conduction edge, counts O from ½O₂ and H from ½H₂ at rest, and has Kumagai and Oba's correction for a charge's images. A level (q/q′) is the Fermi level at which those charges tie. Levels are counted from the same method's conduction edge in the perfect cell, with its atoms at rest, so a negative one is in the gap and a positive one in the band. That edge is at Γ, from a 2×2×2 mesh. Electrons that spread over more than a quarter of the atoms are the band's, and give no value. Atoms' shares and charges, lengths and harmonic wavenumbers are r²SCAN's. A free energy adds the ideal gas and three modes for each atom that comes or goes, and no other change in the film's vibrations or edges. To see whether the glass itself had relaxed, each full shell's form was undone, with any missing O put back in the best of up to 25 holes. A form one hop away wasn't, and may include such a gain. It's the end of one of the lowest few hops, and others may end lower. In, Ga and Zn count as bonded to O within 2.65, 2.35 and 2.5 Å, and to H within 2.45, 2.2 and 2.25. A bond to O is broken or made if it passes that by 0.15 Å on both sides. Coordinates are in Å from the O, the vacant site, the H or the middle of two H.", "film's_making": "The film is modelled by 8 cubic, periodic and stoichiometric cells of 168 atoms, with no surface and no hydrogen of their own. A learned potential cooled each from a melt, at 3 K/ps from 1,900 to 700 K, at no pressure. r²SCAN relaxed the cells to zero pressure, though a cube keeps a shear stress of about 1 GPa, and aged them: it put a vacancy (neutral, and +2) or a proton at each O, or a hydride beside each metal atom, relaxed, undid that and relaxed again, and kept any form that was over 0.04 eV lower with no O–O or metal–metal bond. A wider search can still find lower ones. A sputtered or ALD film isn't made so, and its structure may differ.", "known_errors": "At 34 sites r²SCAN's search was repeated with twice the effort and another seed. Of their 60 forms, 49 kept their energy within 0.05 eV. Seven came out lower, by up to 0.4 eV (about 30% of r²SCAN's gap), and four higher, by up to 0.75. Forms in five compositions were relaxed again in cells eight times as large, in r²SCAN at the lower cutoff and with no new search. Some bare vacancies then gave their electrons to the band, and fell by 0.4 to 1.5 eV (30% of r²SCAN's gap or more), so the small cell can hold forms that a film wouldn't. They were all three neutral ones whose filled level lay within 0.3 eV of the conduction edge, three of 13 from there to 0.7, and seven of nine at +1 within 0.6, but none of 13 deeper forms. With electrons kept at the defect, 39 levels moved by 0.05 eV (root mean square; 4% of that gap), and 81 formation energies by 0.06, but 20 others, in which more than five atoms move over 0.5 Å, by 0.18 (15%). At the same structures, 16 r²SCAN levels differed in VASP by 0.04 eV, and 40 formation energies by 0.07 (root mean squares; 3 and 5% of the gap). From each method's conduction edge, 29 levels lay on average 0.57 eV higher in r²SCAN than in the RPA with G₀W₀'s edge, and 0.40 higher in HSE06 (19 and 14% of G₀W₀'s gap). DD-PBE0's and HISS's differed from the RPA's by 2 and 5% of it (root mean squares), though their gaps are 17% wider. Those tests were made before starts that rearrange the film were added at −1. With about twice the starts, that form's energy then stayed within 0.05 eV at 11 of 16 sites, fell at two, by up to 0.7 eV (about half of r²SCAN's gap), and rose at three, by up to 0.5. In cells eight times as large, 20 forms with two electrons trapped beside one H were relaxed again too. Five of the nine whose filled level lay over r²SCAN's conduction edge or within 0.3 eV of it gave them to the band, but none of 11 deeper ones. With their electrons kept, their levels moved by 0.05 eV (root mean square; 3% of r²SCAN's gap). ", "lab_check": "We found no measured thermodynamic level or formation energy of this defect in an amorphous film, so those and their trends with composition are unchecked. In crystalline ZnO, r²SCAN makes H on an O site a shallow donor, as is observed. Five of hydrogen's harmonic wavenumbers in crystalline ZnO and In₂O₃ were 5.3% from measured ones in r²SCAN (root mean square, with the stretches' anharmonicity taken out), which just misses our bar of 5%. This defect's two were 8% low and 5% high. HSE06's gap of amorphous InGaZnO₄ is 21% under measured ones, and DD-PBE0's and HISS's are 8 to 9% over.", "cell": {"atoms": "In24 Ga24 Zn24 O96", "side_Å": 12.8, "film's_density_g/cm³": 5.88}, "site": "cell 8, site 166 (In3), an O that was chosen at random, apart from its cell's others", "that_O_in_the_perfect_film": {"its_metals_(and_how_many_O_each_has)": "In at 1.99 Å (6 O), In at 2.09 Å (6 O), In at 2.15 Å (6 O)", "Bader_charge_e": -1.27, "electron's_potential_energy_over_the_mean_at_O_eV": 0.59, "atoms_within_3.5_Å_xyz": "O 0.00 0.00 0.00; In -1.51 -1.29 -0.16; In 1.46 0.74 -1.30; In -0.80 1.49 1.33; O 1.26 2.09 0.53; O -2.52 0.17 1.43; O 0.43 -2.87 0.19; Ga 2.21 0.86 1.70; O -0.04 0.37 -2.94; O 1.97 -1.06 2.13; O 0.64 1.07 2.87; O 3.12 0.35 0.10; O -1.71 2.67 -0.35; O -2.73 -0.32 -1.74; O -1.17 -2.40 -2.19; Ga 1.97 -2.63 1.19"}, "cell's_gap_eV": {"r²SCAN": 1.43, "HSE06": 2.55, "DD-PBE0": 3.5, "HISS": 3.5, "HSE06, relaxed": 2.6}, "calculated_static_permittivity_in_the_correction": 12.8, "charges": [{"charge": "+1", "starting_structures": "28", "hydrogen_is": "H on metal", "hydrogen": [{"nearest_O_Å": 2.441, "its_metals": "In at 1.85 Å (5 O), In at 2.04 Å (5 O)", "Bader_charge_e": -0.46}], "from_the_chosen_site_Å": 0.28, "film's_change": {"furthest_move": "Zn by 0.54 Å", "move_over_0.5_Å": "1 Zn", "bonds_broken": "1 Zn–O"}, "atoms_within_3.5_Å_xyz": "H 0.00 0.00 0.00; In -1.42 -1.18 0.10; In 1.46 0.89 -1.12; O 1.03 2.08 0.75; In -0.95 1.70 1.71; O 0.26 -2.60 0.62; O -0.08 0.51 -2.65; O -2.45 0.23 1.64; Ga 2.14 0.98 1.97; O -2.71 -0.20 -1.44; O 3.05 0.55 0.34; O 1.85 -0.89 2.35; O -1.22 -2.27 -1.97; O -1.78 2.75 -0.06; Ga -1.48 -0.72 -2.96; O 0.53 1.20 3.14; Ga 1.89 -2.51 1.47", "H's_wavenumbers_cm⁻¹": [1494, 726, 611], "formation_energy_eV": {"r²SCAN": 2.72, "HSE06": 2.75, "DD-PBE0": 3.17, "HISS": 3.38, "HSE06, relaxed": 2.79}, "of_which_the_images'_correction_in_r²SCAN_eV": 0.11, "a_lower_form_one_hop_away": {"hop": "from H on metal to a hydroxyl", "barrier_in_r²SCAN_eV": 0.8, "formation_energy_eV": {"r²SCAN": 2.16, "HSE06": 2.04, "DD-PBE0": 2.47, "HISS": 2.74, "HSE06, relaxed": 2.08}}, "to_add_for_a_free_energy_eV": {"for its O, against 0.2 bar of O₂": {"100 °C": -0.39}, "for its H, against 0.05 bar of H₂": {"100 °C": 0.29}, "note": "Those two gases can't be in equilibrium together. In H₂, water sets a far lower potential for O, which wasn't calculated."}}, {"charge": "0", "starting_structures": "7, of which 7 gave electrons to the conduction band", "no_form": "r²SCAN found none here, and the hybrids weren't tried."}, {"charge": "−1", "starting_structures": "72, of which 45 gave electrons to the conduction band and 2 went to another place or bonding", "hydrogen_is": "H on metal", "hydrogen": [{"nearest_O_Å": 2.422, "its_metals": "In at 1.80 Å (5 O), In at 2.16 Å (3 O)", "Bader_charge_e": -0.47}], "trapped_electrons": {"of_the_highest_filled_level": "In with 3 O has 27% (and gains 0.90 e), In with 5 O has 10% (and gains 0.30 e)", "closest_of_those_metals": "In–In at 2.96 Å, against 3.24 in the perfect film"}, "from_the_chosen_site_Å": 1.57, "film's_change": {"furthest_move": "O by 1.15 Å", "move_over_0.5_Å": "2 O, 1 In and 1 Zn", "bonds_broken": "2 In–O and 1 Zn–O", "bonds_made": "2 In–O"}, "atoms_within_3.5_Å_xyz": "H 0.00 0.00 0.00; In 0.54 1.60 -0.63; In -1.97 -0.44 0.77; O -0.59 -2.02 1.20; O 1.67 0.38 -2.01; Zn 1.98 -1.38 -1.18; O 2.20 1.39 0.90; O -1.17 1.33 -2.13; Ga 1.03 -1.79 2.03; O -2.19 -1.40 -1.38; O 0.92 -0.16 2.85; O 0.07 2.78 1.20; O 2.28 -2.15 0.64; Zn -0.79 -2.69 -1.59; Ga 1.20 1.74 2.46", "H's_wavenumbers_cm⁻¹": [1612, 704, 612], "trapped_electrons'_Kohn–Sham_level_eV": {"r²SCAN": -0.53, "HSE06": -1.18, "DD-PBE0": -2.04, "HISS": -1.78, "HSE06, relaxed": -1.22}, "formation_energy_eV": {"r²SCAN": 3.82, "HSE06": 3.29, "DD-PBE0": 2.9, "HISS": 3.1, "HSE06, relaxed": 3.27}, "of_which_the_images'_correction_in_r²SCAN_eV": 0.06, "to_add_for_a_free_energy_eV": {"for its O, against 0.2 bar of O₂": {"100 °C": -0.39}, "for its H, against 0.05 bar of H₂": {"100 °C": 0.3}, "note": "Those two gases can't be in equilibrium together. In H₂, water sets a far lower potential for O, which wasn't calculated."}}], "level_(+1/−1)_from_the_conduction_edge_eV": {"r²SCAN": 0.55, "HSE06": 0.27, "DD-PBE0": -0.14, "HISS": -0.14, "HSE06, relaxed": 0.24}, "that_level_with_the_lower_forms_one_hop_away_eV": {"r²SCAN": 0.83, "HSE06": 0.63, "DD-PBE0": 0.21, "HISS": 0.18, "HSE06, relaxed": 0.59}, "stable_charge_at_the_conduction_edge,_before_any_hop": {"r²SCAN": "+1", "HSE06": "+1", "DD-PBE0": "−1", "HISS": "−1", "HSE06, relaxed": "+1"}, "those_methods_agree_on_it": false, "formation_energy_of_this_site's_vacancy_with_no_H,_before_any_settling_elsewhere,_by_charge_eV": {"+2": {"r²SCAN": 2.78, "HSE06": 3.03, "DD-PBE0": 3.88, "HISS": 4.15, "HSE06, relaxed": 3.09}, "0": {"r²SCAN": 2.88, "HSE06": 2.57, "DD-PBE0": 2.61, "HISS": 2.88, "HSE06, relaxed": 2.58}}, "energy_of_filling_it_from_H₂,_for_each_H,_with_electrons_at_the_conduction_edge_eV": {"from charge 0 to +1": {"r²SCAN": -0.16, "HSE06": 0.17, "DD-PBE0": 0.57, "HISS": 0.5, "HSE06, relaxed": 0.21}, "from charge +2 to +1": {"r²SCAN": -0.06, "HSE06": -0.28, "DD-PBE0": -0.71, "HISS": -0.77, "HSE06, relaxed": -0.3}}, "notes": ["In DD-PBE0 and HISS, the other charge is the stable one after that hop."], "note_on_the_runs": "A run of rough relaxations has up to four, with the time of all and the steps of the longest.", "run_times": ["rough r²SCAN relaxations of a search, in our DFT code, 14 runs (168 atoms): 50 to 376 s each on 8 vCPUs (AMD EPYC, Intel Xeon).", "relaxations with a learned potential, and not DFT, 2 runs (168 atoms): 7 to 8 s each on one shared H100.", "rough r²SCAN relaxations of a search, in our DFT code, 30 runs (168 atoms): 89 to 2,401 s each on 4 vCPUs (AMD EPYC, Intel Xeon).", "r²SCAN relaxation and single point, in our DFT code, 5 runs (168 atoms): 180 to 406 s each on 8 vCPUs (AMD EPYC, Intel Xeon).", "single points in HSE06, DD-PBE0, HISS, with the search for lower states, in our DFT code, 2 runs (168 atoms): 41 to 48 s each on one H200.", "HSE06 relaxation and single point, in our DFT code, 2 runs (168 atoms): 24 to 26 s each on one H200.", "r²SCAN force constants by finite differences, in our DFT code, 3 runs (168 atoms): 250 to 514 s each on 8 vCPUs (AMD EPYC, Intel Xeon).", "single points in HSE06, DD-PBE0, HISS, with the search for lower states, in our DFT code (168 atoms): 44 s on one H100.", "HSE06 relaxation and single point, in our DFT code (168 atoms): 24 s on one H100.", "the molecule O₂ in each method, in our DFT code (2 atoms): 256 s on 8 vCPUs (AMD EPYC).", "the molecule H₂ in each method, in our DFT code (2 atoms): 149 s on 8 vCPUs (AMD EPYC).", "single points in r²SCAN, HSE06, DD-PBE0, HISS, with the search for lower states, in our DFT code (168 atoms): 112 s on one H200.", "single points in HSE06, with the search for lower states, in our DFT code (168 atoms): 37 s on one H200."]}